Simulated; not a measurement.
{"series": "Selective deposition: a layer of each inhibitor on bare NiAl(110)", "what_changes": "the inhibitor", "about": "These values are gathered from the members' own records, and the series may have further members that aren't given here. A pair of members is compared in the methods that have both. The methods disagree on it if two put it in opposite orders, each by more than any stated margin, and it's otherwise too close to tell if one is within that margin. Signs are counted likewise. A percentage is null where the mean size is within the margin. Agreement between methods doesn't show that they're right.", "quantities": [{"quantity": "the energy of adding the first molecule, in eV", "methods_and_checks": ["Plane-wave PAW DFT on slabs in the DFT code, with no zero-point terms. Learned potentials proposed the packings, r²SCAN+rVV10 relaxed them, and any other method is a single point on those. Each energy is that of its own equation, and the full layer is by our own criterion. A lower packing may exist. This method's transition states missed our check against measurements: r²SCAN+rVV10 put 18 of 19, mostly of small molecules on silicon and metals, lower against the gas than experiments do, and was off by 0.38 eV on average (76% of their mean size, or 3.7 decades in a rate at 250 °C), and rev-vdW-DF2 by 0.30 eV (59%). A second check judged r²SCAN+rVV10's mean errors by pass marks that we fixed beforehand. Its measurements are mostly of small molecules, and its desorptions mostly of weakly bound ones, near 200 K. The 55 free-energy barriers to desorption from metals were 22% off, mostly too high, which passes, but is no better than guessing one value for all (rev-vdW-DF2 was 30% off, mostly too low, and misses). Without Au and Ag r²SCAN+rVV10's error is 32%, which would miss. The 31 on bare oxides and graphite were 18% off, which passes (rev-vdW-DF2 was 29% off, and misses). The 20 prefactors of desorption were 1.5 decades off, mostly too high, which only just passes, but is no better than guessing one value for all. The 16 free-energy barriers to a first reaction on metals were 26% off, mostly too low, which misses (rev-vdW-DF2 was 26% off, mostly too low, and misses). The 14 free-energy barriers to a layer's decomposition on metals were 51% off, mostly too high, which misses, and is no better than guessing one value for all (rev-vdW-DF2 was 50% off, and misses). The worst was four times too high, in a perfect layer that left its fragments no free site, and 3 more layers gave no value. The 10 chances that a precursor reacts at a collision were 4.2 decades off, too high in 8, which misses, and is no better than guessing one value for all (rev-vdW-DF2 was 4.0 decades off, too high in 8, and misses). About half of those references are our estimates from the dose that saturates a face, whereas the calculation is for its best site. The 12 chances that H₂ or CH₄ reacts at a collision with a metal were 1.6 decades off, too high in 12, which passes (rev-vdW-DF2 was 1.0 decades off, too high in 10, and passes). The 43 full layers' densities were 27% off, which misses. On metals the outcome was right for 42 of 43 molecules that react on heating, and 18 of 27 that leave whole, which misses. Another 5 of its slowest cases hadn't ended. No rate was checked for a precursor of Mo, Ru or Hf, on a native oxide, or for any precursor on a layer. The agreement is also counted without RPBE, for lack of a dispersion term. These are calculated steps on ideal slabs, and no forecast of whether or where a film grows, even where the methods agree. A rule that we built on such steps called 22 of 50 published cases of selective deposition rightly (44%), where always saying “no selectivity” gets 25."], "members": [{"member": "BuSH [butanethiol]", "note": "BuSH → C₄H₉S* + ½ H₂ (scission of its S–H bond), up to 6.5 per nm².", "r²SCAN+rVV10": -1.53, "rev-vdW-DF2": -1.3, "optB88-vdW": -1.29, "RPBE": -0.28}, {"member": "aniline", "note": "aniline → C₆H₆N* + ½ H₂ (scission of its N–H bond), up to 4.3 per nm².", "r²SCAN+rVV10": -0.54, "rev-vdW-DF2": -0.46, "optB88-vdW": -0.57, "RPBE": 0.55}], "agreement": {"margin": 0.03, "all methods but RPBE": {"on_each_member's_sign": {"agree": 2, "disagree": 0}, "on_each_pair's_order": {"agree": 1, "disagree": 0}}, "all methods": {"on_each_member's_sign": {"agree": 1, "disagree": 1}, "on_each_pair's_order": {"agree": 1, "disagree": 0}}, "rev-vdW-DF2 against r²SCAN+rVV10": {"on_each_member's_sign": {"agree": 2, "disagree": 0}, "on_each_pair's_order": {"agree": 1, "disagree": 0}, "mean_difference": 0.155, "mean_absolute_difference_as_percent_of_the_mean_size": 15.0, "mean_absolute_difference_in_changes_between_members_as_percent_of_their_mean_size": 15.2}, "optB88-vdW against r²SCAN+rVV10": {"on_each_member's_sign": {"agree": 2, "disagree": 0}, "on_each_pair's_order": {"agree": 1, "disagree": 0}, "mean_difference": 0.105, "mean_absolute_difference_as_percent_of_the_mean_size": 13.0, "mean_absolute_difference_in_changes_between_members_as_percent_of_their_mean_size": 27.3}, "RPBE against r²SCAN+rVV10": {"on_each_member's_sign": {"agree": 1, "disagree": 1}, "on_each_pair's_order": {"agree": 1, "disagree": 0}, "mean_difference": 1.17, "mean_absolute_difference_as_percent_of_the_mean_size": 113.0, "mean_absolute_difference_in_changes_between_members_as_percent_of_their_mean_size": 16.2}}}, {"quantity": "the mean energy of adding a molecule, up to the full layer, in eV", "methods_and_checks": ["Plane-wave PAW DFT on slabs in the DFT code, with no zero-point terms. Learned potentials proposed the packings, r²SCAN+rVV10 relaxed them, and any other method is a single point on those. Each energy is that of its own equation, and the full layer is by our own criterion. A lower packing may exist. This method's transition states missed our check against measurements: r²SCAN+rVV10 put 18 of 19, mostly of small molecules on silicon and metals, lower against the gas than experiments do, and was off by 0.38 eV on average (76% of their mean size, or 3.7 decades in a rate at 250 °C), and rev-vdW-DF2 by 0.30 eV (59%). A second check judged r²SCAN+rVV10's mean errors by pass marks that we fixed beforehand. Its measurements are mostly of small molecules, and its desorptions mostly of weakly bound ones, near 200 K. The 55 free-energy barriers to desorption from metals were 22% off, mostly too high, which passes, but is no better than guessing one value for all (rev-vdW-DF2 was 30% off, mostly too low, and misses). Without Au and Ag r²SCAN+rVV10's error is 32%, which would miss. The 31 on bare oxides and graphite were 18% off, which passes (rev-vdW-DF2 was 29% off, and misses). The 20 prefactors of desorption were 1.5 decades off, mostly too high, which only just passes, but is no better than guessing one value for all. The 16 free-energy barriers to a first reaction on metals were 26% off, mostly too low, which misses (rev-vdW-DF2 was 26% off, mostly too low, and misses). The 14 free-energy barriers to a layer's decomposition on metals were 51% off, mostly too high, which misses, and is no better than guessing one value for all (rev-vdW-DF2 was 50% off, and misses). The worst was four times too high, in a perfect layer that left its fragments no free site, and 3 more layers gave no value. The 10 chances that a precursor reacts at a collision were 4.2 decades off, too high in 8, which misses, and is no better than guessing one value for all (rev-vdW-DF2 was 4.0 decades off, too high in 8, and misses). About half of those references are our estimates from the dose that saturates a face, whereas the calculation is for its best site. The 12 chances that H₂ or CH₄ reacts at a collision with a metal were 1.6 decades off, too high in 12, which passes (rev-vdW-DF2 was 1.0 decades off, too high in 10, and passes). The 43 full layers' densities were 27% off, which misses. On metals the outcome was right for 42 of 43 molecules that react on heating, and 18 of 27 that leave whole, which misses. Another 5 of its slowest cases hadn't ended. No rate was checked for a precursor of Mo, Ru or Hf, on a native oxide, or for any precursor on a layer. The agreement is also counted without RPBE, for lack of a dispersion term. These are calculated steps on ideal slabs, and no forecast of whether or where a film grows, even where the methods agree. A rule that we built on such steps called 22 of 50 published cases of selective deposition rightly (44%), where always saying “no selectivity” gets 25."], "members": [{"member": "BuSH [butanethiol]", "note": "BuSH → C₄H₉S* + ½ H₂ (scission of its S–H bond), up to 6.5 per nm².", "r²SCAN+rVV10": -1.33, "rev-vdW-DF2": -1.16, "optB88-vdW": -1.28, "RPBE": 0.35}, {"member": "aniline", "note": "aniline → C₆H₆N* + ½ H₂ (scission of its N–H bond), up to 4.3 per nm².", "r²SCAN+rVV10": -0.62, "rev-vdW-DF2": -0.56, "optB88-vdW": -0.75, "RPBE": 0.69}], "agreement": {"margin": 0.03, "all methods but RPBE": {"on_each_member's_sign": {"agree": 2, "disagree": 0}, "on_each_pair's_order": {"agree": 1, "disagree": 0}}, "all methods": {"on_each_member's_sign": {"agree": 0, "disagree": 2}, "on_each_pair's_order": {"agree": 1, "disagree": 0}}, "rev-vdW-DF2 against r²SCAN+rVV10": {"on_each_member's_sign": {"agree": 2, "disagree": 0}, "on_each_pair's_order": {"agree": 1, "disagree": 0}, "mean_difference": 0.115, "mean_absolute_difference_as_percent_of_the_mean_size": 11.8, "mean_absolute_difference_in_changes_between_members_as_percent_of_their_mean_size": 15.5}, "optB88-vdW against r²SCAN+rVV10": {"on_each_member's_sign": {"agree": 2, "disagree": 0}, "on_each_pair's_order": {"agree": 1, "disagree": 0}, "mean_difference": -0.04, "mean_absolute_difference_as_percent_of_the_mean_size": 9.2, "mean_absolute_difference_in_changes_between_members_as_percent_of_their_mean_size": 25.4}, "RPBE against r²SCAN+rVV10": {"on_each_member's_sign": {"agree": 0, "disagree": 2}, "on_each_pair's_order": {"agree": 1, "disagree": 0}, "mean_difference": 1.5, "mean_absolute_difference_as_percent_of_the_mean_size": 153.3, "mean_absolute_difference_in_changes_between_members_as_percent_of_their_mean_size": 52.1}}}]}